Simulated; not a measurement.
{"material": "amorphous Ta₈₀Ge₂₀ oxide", "family": "optical oxide films and glasses", "design": {"base": "Ta", "second": "Ge", "second_percent": 20, "third": null, "third_percent": 0, "fourth": null, "fourth_percent": 0}, "nominal_atomic_percent": {"Ge": 5.88, "O": 70.59, "Ta": 23.53}, "method": "One cell of this glass, which learned potentials quenched from the melt and DFT then relaxed. One cell's values scatter about the glass's. Springs kept the hot anions from pairing. So fast a quench leaves more disorder than a real glass has, and the composition may really crystallise or unmix. VASP then calculated the cells in r²SCAN+rVV10 at one k-point, without spin. A learned potential proposes how the ions follow a strain or a field, and directions in which it slides are pinned. That can leave one cell's modulus a fifth too high. The moduli are Voigt's averages, an upper bound. Neighbours are counted within 1.32 times the cation's usual distance to its three nearest anions, and their means are over the cations. The mean bond length averages each kind of bond's median. The formation energy is from the elements' crystals and molecules, with no correction. The electrons' responses are plain r²SCAN's. The spectrum is of independent electrons on a finer mesh, with the empty bands raised by HSE06's shift. Tauc's line is fitted where α is 30,000 to 200,000 per cm, and no gap is given where it ends well below the cells' lowest transitions. The index is at 633 nm, from ε∞ in a finite field, with that spectrum's dispersion.", "check_against_measurements": {"summary": "Against measurements on dense films and bulk glasses of oxides and oxynitrides, this method's mean error, and its root-mean-square error in a change, were: density 1% low and 5% (45 cases); Young's modulus 18% low and 21% (29 cases); index 1% high and 3% (34 cases); dielectric constant κ 3% low and 37% (76 cases); Tauc gap 13% low and 23% (31 cases, and 1 with no value). Over amorphous materials of all sorts, they were 1% high and 2% for 50 bond lengths, and 1% high and 13% for 53 coordination numbers. No formation energy or thermal conductivity was compared.", "properties": {"density": {"bar": "met", "least_change_taken_as_resolved": "12%"}, "Young's modulus": {"bar": "missed, with an error in a change of 21% (23% among films), against a bar of 11% and 64% for predicting no change", "least_change_taken_as_resolved": "26%"}, "refractive index": {"bar": "missed, with an error in a change of 4.1% among films, against a bar of 3.5% and 19% for predicting no change", "least_change_taken_as_resolved": "7%"}, "dielectric constant κ": {"bar": "missed, with an error in a change of 37% (45% among films), against a bar of 15% and 90% for predicting no change", "least_change_taken_as_resolved": "57%"}, "Tauc gap": {"bar": "missed, with an error in a change of 23%, against a bar of 9% and 39% for predicting no change", "least_change_taken_as_resolved": "26%"}, "mean bond length": {"bar": "missed, with an error in a change of 2.7% among films, against a bar of 2% and 22% for predicting no change", "least_change_taken_as_resolved": "4%"}, "mean coordination number": {"bar": "missed, with an error in a change of 13% (15% among films), against a bar of 10% and 69% for predicting no change", "least_change_taken_as_resolved": "17%"}}}, "atoms_in_the_cell": {"Ge": 6, "O": 72, "Ta": 24}, "density_g_per_cm3": 6.837, "youngs_modulus_gpa": 78.307, "mean_coordination": 5.333, "mean_bond_length_angstrom": 1.917, "formation_energy_ev_per_atom": -2.785, "static_dielectric_constant": 15.322, "refractive_index": 2.021, "tauc_gap_ev": 4.765, "bulk_modulus_gpa": 52.864, "shear_modulus_gpa": 31.245, "electronic_dielectric_constant": 3.928, "hse06_gap_between_levels_at_gamma_ev": 4.92, "failures": [], "structure_from_the_learned_potential": {"cubic_cell_side_angstrom": 11.356, "positions_angstrom": {"Ge": [[4.726, 0.261, 11.284], [7.727, 9.692, 3.072], [9.185, 0.375, 6.768], [2.523, 1.513, 9.554], [4.523, 9.111, 9.566], [11.237, 4.584, 10.1]], "O": [[8.277, 11.316, 2.933], [3.722, 10.455, 10.385], [9.381, 7.151, 11.326], [9.182, 2.061, 7.519], [7.177, 4.664, 1.451], [2.593, 5.758, 1.755], [0.407, 5.79, 8.934], [3.414, 6.839, 4.578], [2.51, 4.184, 6.366], [8.884, 8.844, 4.05], [1.305, 0.687, 10.528], [3.497, 8.422, 8.349], [1.175, 1.853, 5.046], [4.608, 5.441, 0.176], [9.432, 6.962, 8.248], [8.226, 4.141, 8.335], [1.309, 11.161, 2.204], [4.82, 0.061, 1.652], [7.506, 3.03, 10.637], [7.944, 0.901, 5.482], [6.014, 7.499, 5.128], [0.959, 4.694, 0.054], [2.478, 3.138, 8.921], [3.939, 1.684, 10.59], [8.761, 0.807, 9.74], [10.627, 9.007, 1.688], [1.413, 2.973, 2.099], [9.489, 4.835, 10.444], [1.068, 7.213, 7.066], [8.423, 10.418, 7.554], [2.425, 8.473, 1.478], [10.402, 0.394, 5.509], [9.675, 3.031, 4.841], [5.368, 3.038, 1.212], [2.302, 7.079, 10.619], [6.6, 0.93, 7.87], [8.166, 9.368, 10.05], [1.626, 10.487, 5.729], [1.084, 9.066, 9.13], [10.478, 6.769, 5.248], [3.232, 5.788, 8.411], [5.21, 3.983, 9.297], [7.838, 9.155, 1.407], [10.225, 4.48, 1.667], [2.031, 0.562, 8.099], [5.065, 0.053, 5.511], [4.83, 7.458, 2.237], [1.423, 4.77, 3.928], [7.885, 2.661, 2.967], [4.23, 3.958, 3.67], [10.851, 2.897, 9.671], [10.548, 10.212, 10.752], [3.112, 1.069, 3.537], [6.635, 6.356, 7.756], [8.38, 5.531, 6.025], [5.725, 1.785, 3.904], [0.144, 6.626, 2.443], [4.805, 5.078, 6.246], [6.063, 9.702, 3.571], [3.602, 9.718, 3.8], [8.907, 6.645, 2.539], [5.881, 9.665, 8.65], [10.894, 11.336, 7.89], [10.62, 4.469, 6.956], [6.523, 5.021, 3.993], [6.331, 0.152, 10.648], [6.994, 3.311, 6.024], [4.549, 2.477, 6.949], [10.677, 1.373, 2.945], [0.505, 8.758, 3.966], [7.118, 5.797, 10.588], [4.846, 8.042, 10.888]], "Ta": [[3.072, 4.938, 4.753], [4.635, 0.063, 3.59], [9.225, 8.963, 0.174], [3.627, 7.006, 0.649], [3.805, 4.051, 7.877], [6.461, 5.782, 5.718], [7.955, 5.921, 8.917], [0.411, 10.714, 9.468], [8.872, 3.7, 6.323], [5.919, 4.171, 11.068], [5.999, 1.536, 6.222], [2.082, 7.243, 8.745], [0.936, 4.935, 1.985], [1.237, 1.513, 3.164], [8.835, 5.491, 1.04], [10.276, 7.584, 3.592], [1.041, 9.337, 2.305], [9.017, 1.455, 3.807], [4.634, 8.14, 3.904], [6.069, 3.451, 2.933], [0.915, 0.53, 6.407], [10.789, 6.3, 7.085], [8.951, 2.612, 9.509], [7.288, 10.837, 9.11]]}}, "structure_relaxed_by_dft": {"cubic_cell_side_angstrom": 11.293, "positions_angstrom": {"Ge": [[4.676, 0.295, 0.004], [7.672, 9.588, 3.054], [9.132, 0.386, 6.729], [2.434, 1.539, 9.542], [4.512, 9.096, 9.548], [0.015, 4.488, 9.972]], "O": [[8.289, 11.189, 2.941], [3.687, 10.388, 10.431], [9.128, 7.038, 10.956], [9.142, 2.081, 7.475], [7.111, 4.587, 1.516], [2.616, 5.711, 1.761], [0.462, 5.758, 8.849], [3.339, 6.787, 4.569], [2.405, 4.225, 6.373], [8.805, 8.695, 4.024], [1.232, 0.666, 10.507], [3.491, 8.421, 8.314], [1.137, 1.915, 4.999], [4.607, 5.381, 0.16], [9.486, 6.987, 8.128], [8.245, 4.198, 8.319], [1.3, 11.084, 2.144], [4.824, 0.06, 1.72], [7.513, 3.0, 10.62], [7.878, 0.954, 5.47], [5.959, 7.428, 5.172], [1.062, 4.632, 0.007], [2.388, 3.172, 8.919], [3.843, 1.699, 10.599], [8.762, 0.811, 9.689], [10.541, 8.887, 1.572], [1.482, 2.923, 2.022], [9.537, 4.727, 10.355], [1.111, 7.214, 6.988], [8.323, 10.383, 7.509], [2.479, 8.429, 1.488], [10.311, 0.436, 5.407], [9.59, 3.075, 4.756], [5.316, 2.951, 1.231], [2.299, 7.075, 10.585], [6.574, 1.063, 7.875], [8.014, 9.355, 9.996], [1.61, 10.481, 5.619], [1.068, 9.042, 9.088], [10.511, 6.619, 5.108], [3.251, 5.792, 8.41], [5.156, 3.867, 9.238], [7.723, 9.06, 1.384], [10.194, 4.447, 1.613], [1.97, 0.594, 8.068], [5.05, 0.019, 5.58], [4.845, 7.37, 2.257], [1.353, 4.694, 3.885], [7.787, 2.579, 2.955], [4.188, 3.919, 3.694], [10.882, 2.81, 9.553], [10.394, 10.113, 10.643], [3.085, 1.026, 3.583], [6.72, 6.323, 7.809], [8.398, 5.552, 5.975], [5.671, 1.782, 3.994], [0.197, 6.605, 2.35], [4.755, 5.056, 6.288], [6.028, 9.632, 3.609], [3.568, 9.641, 3.832], [8.883, 6.648, 2.331], [5.795, 9.734, 8.583], [10.795, 11.268, 7.771], [10.618, 4.402, 6.923], [6.489, 5.0, 4.016], [6.277, 0.257, 10.628], [6.929, 3.399, 6.077], [4.43, 2.467, 6.876], [10.631, 1.387, 2.886], [0.45, 8.749, 3.9], [7.108, 5.62, 10.604], [4.894, 7.981, 10.823]], "Ta": [[2.992, 4.903, 4.737], [4.619, 0.032, 3.657], [9.087, 8.85, 0.12], [3.654, 6.958, 0.662], [3.755, 4.057, 7.851], [6.445, 5.714, 5.78], [8.057, 5.982, 8.998], [0.336, 10.674, 9.4], [8.858, 3.72, 6.289], [5.861, 4.05, 11.005], [5.932, 1.586, 6.188], [2.076, 7.246, 8.709], [0.946, 4.872, 1.933], [1.246, 1.495, 3.119], [8.739, 5.39, 0.951], [10.242, 7.51, 3.51], [1.022, 9.263, 2.219], [8.99, 1.429, 3.797], [4.608, 8.064, 3.926], [6.026, 3.441, 2.949], [0.903, 0.574, 6.34], [10.794, 6.254, 6.984], [8.951, 2.636, 9.453], [7.213, 10.892, 9.065]]}}, "run_times": ["melt and quench on the learned potential PET-MAD-S 1.6 (with VASP's single points, to correct its pressure), 6 runs (102 atoms): 5,708 to 9,887 s each on 4 vCPUs (AMD EPYC, Intel Xeon).", "r²SCAN+rVV10 relaxation in VASP, 6 runs (102 atoms): 984 to 4,924 s each on 16 vCPUs (AMD EPYC).", "r²SCAN response to a field in VASP, 4 runs (102 atoms): 1,387 to 3,845 s each on 16 vCPUs (AMD EPYC).", "r²SCAN+rVV10 force constants in VASP, 4 runs (102 atoms): 869 to 1,437 s each on 16 vCPUs (AMD EPYC, Intel Xeon).", "r²SCAN+rVV10 elastic constants in VASP, 6 runs (102 atoms): 1,395 to 2,685 s each on 16 vCPUs (AMD EPYC, Intel Xeon).", "HSE06 levels in VASP, 4 runs (102 atoms): 336 to 405 s each on 16 vCPUs (AMD EPYC).", "r²SCAN optical spectrum in VASP, 4 runs (102 atoms): 515 to 1,138 s each on 16 vCPUs (AMD EPYC, Intel Xeon)."]}